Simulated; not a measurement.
{"formula": "Mg2AuInS4", "space_group": "I-42m", "property": "electronic permittivity and Born charges", "method": {"name": "HSE06 perturbation theory, with the ions held, on the structure from r²SCAN", "program": "dft", "known_error": "In our tests of HSE06 on 19 crystals without moments, the electronic permittivity was typically 2% from the measured one, and at worst 35% too low."}, "notes": ["The indices and the reflectance, at normal incidence, hold well below the gap and above the vibrations, and the polarisability is by Clausius and Mossotti's relation. A single permittivity is a mean over directions, and the single index and the reflectance follow from the mean electronic permittivity. The principal indices are listed lowest first, and the birefringence is their spread.", "Tensors have x along a and y in the plane of a and b, and a Born tensor is that of the atom at its site's listed position, with a row for each direction of the field.", "The structure's stability wasn't tested in HSE06.", "The values leave out spin–orbit coupling.", "The remaining notes are on the crystal's structure and ground state.", "The gap in r²SCAN is typically 20 to 30% too narrow, by our tests.", "With spin–orbit coupling a gap in r²SCAN is usually too narrow, so it needn't be nearer the real one than the gap without."], "values": {"electronic_permittivity": 5.2, "refractive_index": 2.28, "principal_refractive_indices": [2.225, 2.308, 2.308], "birefringence": 0.083, "reflectance_below_the_gap": 0.152, "electronic_polarisability_Å3_per_formula_unit": 26.0, "electronic_permittivity_tensor": [[5.33, 0, 0], [0, 5.33, 0], [0, 0, 4.95]], "born_charges_e": [{"site": "Mg", "mean": 1.98, "tensor": [[1.87, 0.08, 0], [-0.08, 1.87, 0], [0, 0, 2.2]]}, {"site": "Au", "mean": 1.23, "tensor": [[1.34, 0, 0], [0, 1.34, 0], [0, 0, 1.02]]}, {"site": "In", "mean": 2.83, "tensor": [[3.01, 0, 0], [0, 3.01, 0], [0, 0, 2.47]]}, {"site": "S", "mean": -2.01, "tensor": [[-2.02, -0.17, 0.27], [-0.17, -2.02, 0.27], [0.11, 0.11, -1.97]]}]}, "structure": {"cell": {"a": 5.773, "c": 11.212}, "sites": [["Mg", "4d", 0, 0.5, 0.25], ["Au", "2a", 0, 0, 0], ["In", "2b", 0, 0, 0.5], ["S", "8i", 0.2454, 0.2454, 0.3708]], "relaxed_in": "r²SCAN", "starting_structure": "a calculated one from the Alexandria database"}, "ground_state": {"method": "r²SCAN", "program": "dft", "energy_above_hull_meV_per_atom": 90, "magnetic_order": "none"}, "run_times": {"this_property": ["HSE06 single point (8 atoms, 3×3×3 k-mesh): 13 s on 16 vCPUs (Intel Xeon).", "HSE06 DFPT permittivity and Born charges with their ground state (8 atoms, 3×3×3 k-mesh, 4×4×4 k-mesh for the field's response in a reduced basis, 8×8×8 k-mesh for the sum of the electric susceptibility, 2×2×2 k-mesh for the exact exchange in that response): 9.3 min on 16 vCPUs (Intel Xeon).", "Together these used 2.5 vCPU-hours."]}}